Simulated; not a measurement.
{"formula": "Sr2NiRh4As3", "space_group": "P-4m2", "property": "magnetic moments under pressure", "method": {"name": "r²SCAN, from cells of slightly less and more volume with the shape and atoms relaxed, at 0 K", "program": "dft", "known_error": "In our tests of r²SCAN on three strongly magnetic metals, the net moment's fall with pressure was within 12% of the measured one in two of them, but three times too small in YFe₂, and in 29 crystals whose d ln m/d ln V was 1 or more, another meta-GGA found no magnetic order in half, and typically differed by a factor of two in the rest."}, "notes": ["The remaining notes are on the crystal's structure and ground state.", "r²SCAN can give a metal moments that are too large, or that the real one lacks, and can choose the wrong order."], "caution": "The crystal's structure or ground state is in some doubt; see the notes after the results.", "structure": {"cell": {"a": 4.246, "c": 10.057}, "sites": [["Sr", "2g", 0, 0.5, 0.2424], ["Ni", "1a", 0, 0, 0], ["Rh", "1c", 0.5, 0.5, 0.5], ["Rh", "1d", 0, 0, 0.5], ["Rh", "2g", 0, 0.5, 0.8789], ["As", "1b", 0.5, 0.5, 0], ["As", "2g", 0, 0.5, 0.6352]], "relaxed_in": "r²SCAN", "starting_structure": "a calculated one from the Alexandria database"}, "values": {"log_moment_slope_with_log_volume": 2.01, "hydrostatic_bulk_modulus_GPa": 126}, "ground_state": {"method": "r²SCAN", "program": "dft", "energy_above_hull_meV_per_atom": 41, "magnetic_order": "ferromagnetic", "kind_of_order_is_decided_in_this_method": false}, "notes_on_the_results": {"notes": ["With 2% less and more volume (steps of 0.02 in ln V), and the shape and atoms relaxed, in the same magnetic order, the pressure changes by +2.64 and −2.39 GPa, which is a bulk modulus of 126 GPa. Each 1% of volume changes a by 0.36% and c by 0.29%.", "The integral of the spin density's size, which is 0.14 μB per atom, changes by −3.88% when squeezed and by +4.17% when stretched, so d ln m/d ln V is 2.01. The net moment changes by −0.015 and +0.012 μB per formula unit.", "The remaining notes are on the crystal's structure and ground state.", "The magnetic order is undecided, since the lowest states are too close to rank with confidence."]}, "run_times": {"this_property": ["r²SCAN relaxation in a fixed cell, 5 runs (10 atoms, 486 k-points, spin-polarised): from 19 s (1 step) to 44 s (3 steps) on 16 vCPUs (AMD EPYC), summing to 2.6 min."]}}